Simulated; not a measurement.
{"formula": "V2C", "space_group": "Pbcn", "property": "relaxed structure and ground state", "method": {"name": "SCAN", "program": "VASP 6.6.1", "in_general": "The crystal is relaxed with density functional theory in VASP, a plane-wave PAW code, using SCAN, a meta-GGA functional, with spin. DFT starts from a learned potential's guess (PET-MAD or PET-OMat) where that lies near the starting structure, and from the starting structure too where the guess goes far. A few collinear magnetic orders are tried wherever a moment survives, and the relaxation keeps the starting symmetry unless such an order lowers it. All this is at 0 K, for perfectly ordered crystals, without zero-point energy, spin–orbit coupling, a Hubbard U or long-range dispersion forces. VASP gives the energies, forces and stresses, and our own optimiser moves the atoms and the cell, with the stress corrected for the finite cutoff."}, "values": {"volume_Å3_per_atom": 10.71, "density_g_per_cm3": 5.89, "formation_energy_eV_per_atom": -0.565, "band_gap_eV": 0.0, "magnetic_order": "none"}, "structure": {"cell": {"a": 4.495, "b": 5.728, "c": 4.991}, "sites": [["V", "8d", 0.2424, 0.1166, 0.0755], ["C", "4c", 0, 0.3741, 0.25]], "relaxed_in": "SCAN", "starting_structure": "a measured one from the Crystallography Open Database", "before_relaxation": {"space_group": "Pbcn", "cell": {"a": 4.567, "b": 5.744, "c": 5.026}, "sites": [["V", "8d", 0.247, 0.132, 0.079], ["C", "4c", 0, 0.38, 0.25]]}}, "measured": ["Measured at an unlisted temperature: a = 4.567 Å, b = 5.744 Å and c = 5.026 Å (Dopovidi Akademii Nauk Ukrains'koi RSR, Seriya A: Fiziko-Matematichni Ta Tekhnichni Nauki 41, 387, 1979; COD 1533881). The relaxed volume is 2.5% smaller. In the measured cell, the relaxed fractional coordinates put every atom within 0.10 Å of its measured place."], "notes_on_the_results": {"notes": ["Relaxed V₂C: space group Pbcn, 12 atoms in the primitive cell, 10.71 Å³ per atom, 5.89 g/cm³", "Neighbours: V has 3 C (1 at 2.00, 1 at 2.01 and 1 at 2.03 Å) and 12 V at 2.66 to 2.93 Å. C has 6 V (2 at 2.00, 2 at 2.01 and 2 at 2.03 Å) [CV₆ octahedron, angles 87 to 93°].", "Formation energy: −0.565 eV per atom, from bcc V (space group Im-3m, ferromagnetic in SCAN, unlike the real metal) and graphite (space group P6_3/mmc).", "Magnetism: no moments. No lower state came from starting with parallel or opposed spins.", "Band gap (SCAN): none, so it is a metal. The density of states at the Fermi level, averaged over about 0.1 eV, is 0.46 per eV per atom."]}, "run_times": {"this_calculation": ["VASP, SCAN single point, 7 runs (12 atoms, light settings): from 3.8 min (36 k-points, spin-polarised) to 28 min (200 k-points, spin-polarised) on 4 vCPUs (AMD EPYC), summing to 1.9 h.", "VASP, SCAN single point, 3 runs (12 atoms): from 6.8 min to 9.3 min (both of those: 200 k-points, spin-polarised, light settings) on 16 vCPUs (AMD EPYC), summing to 23 min.", "The learned potential PET-OMat, finite-difference Hessian to precondition DFT's relaxation (12 atoms): 11 s on 4 vCPUs (AMD EPYC).", "VASP, SCAN relaxation (12 atoms, 160 k-points, 4 steps): 11 min on 16 vCPUs (AMD EPYC).", "VASP, SCAN single point with band energies (12 atoms, 360 k-points, bands at 180 k-points): 14 min on 16 vCPUs (AMD EPYC).", "Together these used 21 vCPU-hours."]}}